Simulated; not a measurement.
{"formula": "NaLaScSbO6", "space_group": "Pc", "property": "electric field gradients and quadrupole couplings", "method": {"name": "r²SCAN", "program": "dft", "known_error": "In our tests on 74 crystals, 83 quadrupole couplings of various elements lay typically 10% from the measured ones, and within 25% four times in five, though small ones can be far off."}, "notes": ["The gradients are for atoms at rest. Vzz is the tensor's principal value of largest size. A coupling is the size of eQVzz/h, for the isotope's tabulated quadrupole moment Q (Stone, IAEA, INDC(NDS)-0833, 2021). A site's number counts its element's sites in the structure's order.", "Spin–orbit coupling is left out, which can move the gradients at and beside Sb. In our tests it moved some heavy elements' by next to nothing, and Bi's in Bi₂Se₃ by over half.", "The remaining notes are on the crystal's structure and ground state.", "The gap in r²SCAN is typically 20 to 30% too narrow, by our tests."], "caution": "Some of these results are doubtful; see the notes after them.", "values": {"sites": {"Na": {"Vzz_1e21_V_per_m2": -0.68, "asymmetry": 0.43, "isotope": "23Na", "quadrupole_coupling_size_MHz": 1.72, "highest_NQR_line_MHz": 0.885}, "La": {"Vzz_1e21_V_per_m2": -11.3, "asymmetry": 0.43, "isotope": "139La", "quadrupole_coupling_size_MHz": 56.0, "highest_NQR_line_MHz": 11.8}, "Sc": {"Vzz_1e21_V_per_m2": 0.36, "asymmetry": 0.17, "isotope": "45Sc", "quadrupole_coupling_size_MHz": 1.89, "highest_NQR_line_MHz": 0.403}, "Sb": {"Vzz_1e21_V_per_m2": -0.92, "asymmetry": 0.89, "Vzz_axis": "at 33° to its shortest bond (to O)", "isotope": "121Sb", "quadrupole_coupling_size_MHz": 12.1, "highest_NQR_line_MHz": 3.25}, "O1": {"Vzz_1e21_V_per_m2": 7.28, "asymmetry": 0.6, "isotope": "17O", "quadrupole_coupling_size_MHz": 4.51, "highest_NQR_line_MHz": 1.27}, "O2": {"Vzz_1e21_V_per_m2": 7.75, "asymmetry": 0.23, "isotope": "17O", "quadrupole_coupling_size_MHz": 4.79, "highest_NQR_line_MHz": 1.42}, "O3": {"Vzz_1e21_V_per_m2": 7.03, "asymmetry": 0.63, "isotope": "17O", "quadrupole_coupling_size_MHz": 4.35, "highest_NQR_line_MHz": 1.22}, "O4": {"Vzz_1e21_V_per_m2": 7.45, "asymmetry": 0.23, "isotope": "17O", "quadrupole_coupling_size_MHz": 4.61, "highest_NQR_line_MHz": 1.37}, "O5": {"Vzz_1e21_V_per_m2": 7.35, "asymmetry": 0.47, "isotope": "17O", "quadrupole_coupling_size_MHz": 4.55, "highest_NQR_line_MHz": 1.31}, "O6": {"Vzz_1e21_V_per_m2": 7.51, "asymmetry": 0.3, "isotope": "17O", "quadrupole_coupling_size_MHz": 4.65, "highest_NQR_line_MHz": 1.37}}}, "structure": {"cell": {"a": 5.594, "b": 5.661, "c": 9.722, "beta": 125.08}, "sites": [["Na", "2a", 0, 0.2245, 0], ["La", "2a", 0.4852, 0.2877, 0.4992], ["Sc", "2a", 0.742, 0.2444, 0.2477], ["Sb", "2a", 0.2441, 0.2464, 0.7493], ["O", "2a", 0.0064, 0.4597, 0.7879], ["O", "2a", 0.0861, 0.0352, 0.2911], ["O", "2a", 0.4125, 0.5256, 0.7076], ["O", "2a", 0.4842, 0.0461, 0.7063], ["O", "2a", 0.5624, 0.2697, 0.9919], ["O", "2a", 0.9193, 0.2316, 0.5061]], "relaxed_in": "r²SCAN", "starting_structure": "a calculated one from the Materials Project"}, "ground_state": {"method": "r²SCAN", "program": "dft", "energy_above_hull_meV_per_atom": 3, "magnetic_order": "none"}, "notes_on_the_results": {"notes": ["By Löwdin's projections, Sb's p orbital along the axis of Vzz holds 0.61 electrons, and the two across it 0.60 each on average. These counts move charge from anions to cations, so they compare only between sites with like neighbours, and to about 0.03 electron. In our tests an imbalance of under 0.2 electron followed the gradient poorly.", "Where the asymmetry is near 1, Vzz's sign and axis say little."]}, "run_times": {"this_property": ["r²SCAN single point with electric field gradients (20 atoms, 150 k-points): 19 s on 16 vCPUs (Intel Xeon).", "r²SCAN single point (20 atoms, 150 k-points): 22 s on 16 vCPUs (Intel Xeon).", "Together these used 11 vCPU-minutes."]}}